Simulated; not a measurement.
{"formula": "C16H15IN2", "space_group": "P-1", "property": "orbital make-up of the electronic states", "method": {"name": "r²SCAN+rVV10, with Löwdin's projections of the states", "program": "our DFT code", "known_error": "In our tests on 61 crystals, our DFT code and VASP agreed within 0.05 eV on a centre and 1 point on a share nine times in ten, but another choice of orbitals often changes a share by 10 to 60% of itself, and typically moves a centre by 0.1 eV, or by 0.3 for an early metal's d and 0.7 for a metal's p."}, "notes": ["Our DFT code projects the states on free atoms' orbitals, made orthogonal by Löwdin's method, and our own script averages over energy, so counts and shares are approximate.", "A shell's centre is the mean energy of the middle 80% of its filled states, over all its element's atoms, and its marks are the means around their 10% and 90% points. Its count includes its share of the bonds, so a formally empty shell has one too.", "What a shell has below the lowest energy that is counted, as in the 2s bands of N, O and F, is left out, so its count can be short.", "Energies are from the valence-band top, and states are counted down to −12 eV. A shell may have gaps between its marks, so its centre is a mean and needn't be a level. Weight in a distant band can pull a mark far out, and the centre too.", "The shares of the highest filled and the lowest empty state are means over any states that are degenerate with them. Those within 0.3 eV can differ, since a flatter band nearby can outweigh that state.", "The rest of the states lies in shells that aren't named, such as most elements' outer s, or in no orbital, as between the atoms.", "These states are calculated without spin–orbit coupling, which would split I 5p."], "caution": "The crystal's structure or ground state is in some doubt; see the notes after the results.", "structure": {"cell": {"a": 8.007, "b": 9.115, "c": 10.704, "alpha": 73.8, "beta": 70.69, "gamma": 75.58}, "sites": [["C", "2i", 0.0087, 0.2565, 0.0709], ["C", "2i", 0.0218, 0.6583, 0.7273], ["C", "2i", 0.0624, 0.2413, 0.1877], ["C", "2i", 0.0943, 0.1653, 0.9703], ["C", "2i", 0.1385, 0.6256, 0.9478], ["C", "2i", 0.1657, 0.0622, 0.6734], ["C", "2i", 0.1715, 0.0341, 0.5511], ["C", "2i", 0.2197, 0.5298, 0.8587], ["C", "2i", 0.2346, 0.0451, 0.9732], ["C", "2i", 0.2467, 0.4411, 0.6561], ["C", "2i", 0.2866, 0.9674, 0.7439], ["C", "2i", 0.2947, 0.9132, 0.4966], ["C", "2i", 0.3191, 0.9562, 0.8719], ["C", "2i", 0.4092, 0.8459, 0.6868], ["C", "2i", 0.4157, 0.817, 0.5644], ["C", "2i", 0.4573, 0.8297, 0.8842], ["H", "2i", 0.0165, 0.3377, 0.3617], ["H", "2i", 0.0361, 0.1973, 0.8863], ["H", "2i", 0.0644, 0.1545, 0.7121], ["H", "2i", 0.0749, 0.1056, 0.4983], ["H", "2i", 0.1709, 0.1515, 0.2123], ["H", "2i", 0.188, 0.6097, 0.0345], ["H", "2i", 0.1427, 0.4013, 0.6357], ["H", "2i", 0.288, 0.0086, 0.0605], ["H", "2i", 0.3243, 0.5053, 0.5613], ["H", "2i", 0.2946, 0.8925, 0.4015], ["H", "2i", 0.335, 0.4398, 0.8676], ["H", "2i", 0.334, 0.3438, 0.7011], ["H", "2i", 0.4028, 0.3364, 0.236], ["H", "2i", 0.5139, 0.7804, 0.9686], ["H", "2i", 0.488, 0.2774, 0.4754], ["N", "2i", 0.1601, 0.5443, 0.7509], ["N", "2i", 0.4883, 0.2336, 0.2258], ["I", "2i", 0.2723, 0.6168, 0.2758]], "relaxed_in": "r²SCAN+rVV10", "starting_structure": "a measured one from the Crystallography Open Database"}, "values": {"filled_shells": {"C 2p": {"electrons_per_atom": 2.7, "centre_eV": -5.24, "lower_mark_eV": -9.2, "upper_mark_eV": -1.4}, "H 1s": {"electrons_per_atom": 0.6, "centre_eV": -6.29, "lower_mark_eV": -9.7, "upper_mark_eV": -3.7}, "N 2p": {"electrons_per_atom": 3.0, "centre_eV": -6.32, "lower_mark_eV": -9.8, "upper_mark_eV": -1.8}, "I 5p": {"electrons_per_atom": 5.7, "centre_eV": -0.49, "lower_mark_eV": -0.6, "upper_mark_eV": -0.4}}, "shares_within_0.3_eV_of_the_valence_band_top_percent": {"C 2p": 75, "N 2p": 14, "I 5p": 10, "H 1s": 1, "the rest": 1}, "shares_within_0.3_eV_of_the_conduction_band_bottom_percent": {"C 2p": 78, "N 2p": 17, "H 1s": 2, "I 5p": 1, "the rest": 3}, "shares_of_the_highest_filled_state_percent": {"C 2p": 71, "N 2p": 15, "I 5p": 13, "the rest": 1}, "shares_of_the_lowest_empty_state_percent": {"C 2p": 78, "N 2p": 18, "H 1s": 2, "the rest": 3}}, "ground_state": {"method": "r²SCAN+rVV10", "program": "our DFT code", "energy_above_hull_meV_per_atom": 173, "magnetic_order": "none"}, "notes_on_the_results": {"notes": ["The remaining notes are on the crystal's structure and ground state.", "Its volume ends 6% smaller than in the measured structure from which it began. The calculation leaves out thermal and zero-point expansion.", "In our tests on crystals of molecules, so narrow a gap in r²SCAN+rVV10 was typically 25 to 40% narrower than HSE06's, which may itself be too narrow."]}, "run_times": {"this_property": ["Our DFT code, r²SCAN+rVV10 single point with density of states (68 atoms, 36 k-points, 336-point k-mesh for the density of states): 3.0 min on 16 vCPUs (AMD EPYC)."]}}